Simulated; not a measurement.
{"formula": "Li2Pt3B", "space_group": "P4_332", "property": "the elastic constants, and the bulk, shear and Young's moduli, in HSE06", "method": {"name": "small strains in HSE06, starting from the crystal as relaxed in HSE06", "program": "dft", "run_in": "HSE06", "as_run": ["There are no elastic constants in HSE06. A strained cell's energy doesn't fit a stress that is linear in the strain, as happens near an instability. That was in r²SCAN at HSE06's lattice, where the cells are first relaxed, so none was run in HSE06."], "in_general": "The crystal is relaxed in HSE06, with D3 dispersion if its ground state is in HSE06+D3 or has layers, chains or molecules, and strained slightly along each independent direction, in its magnetic order. Each cell's atoms are relaxed on a coarse k-mesh, and r²SCAN's change of stress on a fine one corrects for that, except in magnetic, correlated or nearly gapless insulators. The moduli are Hill's means at 0 K. The DFT code relaxes the crystal and each strained cell's atoms, and gives the stresses. Our own scripts combine them and fit the constants."}, "structure": {"cell": {"a": 6.776}, "sites": [["Li", "8c", 0.4451, 0.4451, 0.4451], ["Pt", "12d", 0.125, 0.6907, 0.5593], ["B", "4a", 0.125, 0.125, 0.125]], "relaxed_in": "HSE06", "starting_structure": "a measured one from the Crystallography Open Database"}, "values": {"bulk_modulus_in_HSE06_in_GPa": null, "shear_modulus_in_HSE06_in_GPa": null, "Young's_modulus_in_HSE06_in_GPa": null}, "notes_on_the_results": {"notes": ["There are no elastic constants in HSE06. A strained cell's energy doesn't fit a stress that is linear in the strain, as happens near an instability. That was in r²SCAN at HSE06's lattice, where the cells are first relaxed, so none was run in HSE06."]}, "run_times": {"this_calculation": ["r²SCAN relaxation in a fixed cell for the elastic constants, 3 runs (24 atoms, 9×9×9 k-mesh): from 45 s (4 steps) to 20 min (14 steps) on 16 vCPUs, summing to 28 min."]}}